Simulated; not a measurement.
{"formula": "CsLiNpSe3", "space_group": "Cmcm", "property": "band gap", "method": {"name": "HSE06, without phonons or spin–orbit coupling", "program": "dft", "known_error": "We have no test on such magnets, and in our tests on four magnetic dioxides of actinides HSE06 missed the measured gap by 0.3 eV on average."}, "notes": ["The least direct gap is taken within one spin.", "HSE06's band edges were sought on its k-mesh, at points where the ground state's bands lie at or near their edges, and where its own levels pointed to a narrower gap. So a place that symmetry doesn't fix is usually taken from those bands, and is only rough.", "Spin–orbit coupling, which is left out, splits a partly filled f shell, and may change this gap markedly.", "Coordinates of k are in the reciprocal axes of the conventional cell.", "The remaining notes are on the crystal's structure and ground state.", "A partly filled 5f shell has several states in r²SCAN, and a calculation can end in one that is up to 0.1 eV per atom above the lowest, with another gap and another ranking of the magnetic orders.", "The ground state's moments on neptunium are the spins alone, without the orbital moments that spin–orbit coupling brings. The real moments on neptunium, and their order, may be quite different, or they may vanish.", "r²SCAN puts the filled 5f levels of neptunium too high and the empty ones too low, so the real gap may be much wider than r²SCAN's.", "r²SCAN+rVV10 can choose the wrong magnetic order, or give one to a crystal that really has none."], "caution": "Some of these results are doubtful; see the notes after them.", "values": {"band_gap_eV": 1.98, "gap_type": "indirect, but nearly direct", "valence_top_at": "zone-boundary point k = (0, 1, 0)", "conduction_bottom_at": "near k = (0.43, 0, 0)", "least_direct_gap_eV": 2.0, "least_direct_gap_at": "zone-boundary point k = (0.5, 0.5, 0)", "band_gap_with_spin_orbit_eV": null}, "structure": {"cell": {"a": 4.24, "b": 15.312, "c": 10.95}, "sites": [["Cs", "4c", 0, 0.2603, 0.25], ["Li", "4c", 0, 0.5403, 0.25], ["Np", "4a", 0, 0, 0], ["Se", "4c", 0, 0.9514, 0.25], ["Se", "8f", 0, 0.3814, 0.5477]], "relaxed_in": "r²SCAN+rVV10", "starting_structure": "a calculated one from the Open Quantum Materials Database"}, "ground_state": {"method": "r²SCAN+rVV10", "program": "dft", "energy_above_hull_meV_per_atom": 0, "band_gap_eV": 0.86, "band_gap_with_spin_orbit_eV": 0.72, "magnetic_order": "ferromagnetic", "kind_of_order_is_decided_in_this_method": false}, "notes_on_the_results": {"notes": ["Both edges belong to the majority spin.", "HSE06's state is the lower of two that were found with the d or f orbitals filled differently, by 17 meV per atom.", "HSE06 with spin–orbit coupling isn't set up here for magnets. The change that the coupling makes in r²SCAN+rVV10 would leave a gap of 1.84 eV, but what it does to this partly filled shell there needn't hold in HSE06.", "The remaining notes are on the crystal's structure and ground state.", "The magnetic order is undecided, since the lowest states are too close to rank with confidence.", "A run with spin–orbit coupling can settle in several states, so it was started both afresh and from the saved density of a run without the coupling. The start from the density gives the values with the coupling, since it ended 106 meV per Np atom below the fresh start, which had a gap of 0.49 eV. These starts can't rule out a still lower state. Each run that read the density was on the DFT code, and its time includes a repeat of the run that saved it."]}, "run_times": {"this_property": ["HSE06 single point with band energies, 2 runs (12 atoms, 24 k-points, bands at 4 k-points, spin-polarised): 5.7 to 14 min each on 16 vCPUs (Intel Xeon).", "PBEsol+U single point, 2 runs (12 atoms, 10 k-points, spin-polarised): 19 to 97 s each on 4 vCPUs (Intel Xeon).", "PBEsol+U search for the lowest filling of the orbitals (12 atoms, 10 k-points, spin-polarised, light settings): 4.8 min on 4 vCPUs (Intel Xeon).", "Together these used 5.7 vCPU-hours."]}}